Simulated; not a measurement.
{"formula": "Ca2TaN3", "space_group": "Cmc2_1", "property": "elastic stiffness", "method": {"name": "r²SCAN, from the stresses under strains of about 1% with the atoms relaxed, at 0 K", "program": "dft", "known_error": "In our tests of r²SCAN on semiconductors and insulators without moments, the bulk modulus was typically 6% from the measured one (167 crystals), and the shear modulus 4%, mostly too high (57)."}, "notes": ["The constants are the independent ones, in Voigt's notation, with x along a and y in the plane of a and b.", "The first three moduli are a polycrystal's, as Hill's means of Reuss's and Voigt's bounds, and they give the sound speeds and the Debye temperature. The hydrostatic bulk modulus is a single crystal's, in the limit of zero pressure. The minimum conductivity is Cahill's estimate of what vibrations alone would carry in the same solid fully disordered, at high temperature, and isn't the crystal's.", "An elastically stable crystal can still have unstable vibrations.", "The values leave out spin–orbit coupling.", "The remaining notes are on the crystal's structure and ground state.", "The gap in r²SCAN is typically 20 to 30% too narrow, by our tests."], "caution": "The crystal's structure or ground state is in some doubt; see the notes after the results.", "values": {"bulk_modulus_GPa": 122, "shear_modulus_GPa": 67.0, "young_modulus_GPa": 170, "poisson_ratio": 0.27, "elastically_stable": true, "elastic_constants_GPa": {"C11": 264, "C12": 87.6, "C13": 29.4, "C22": 167, "C23": 68.2, "C33": 306, "C44": 63.5, "C55": 44.8, "C66": 65.3}, "density_g_per_cm3": 5.89, "hydrostatic_bulk_modulus_GPa": 120, "bulk_modulus_bounds_GPa": [120, 123], "shear_modulus_bounds_GPa": [62.5, 71.6], "universal_anisotropy_index": 0.75, "bulk_over_shear_modulus": 1.81, "young_moduli_along_x_y_z_GPa": [218, 127, 278], "linear_compressibilities_along_x_y_z_per_TPa": [2.24, 3.93, 2.17], "longitudinal_sound_speed_km_per_s": 5.98, "transverse_sound_speed_km_per_s": 3.37, "mean_sound_speed_km_per_s": 3.75, "debye_temperature_K": 461, "minimum_lattice_thermal_conductivity_W_per_m_K": 1.2}, "structure": {"cell": {"a": 9.737, "b": 6.186, "c": 5.676}, "sites": [["Ca", "8b", 0.1657, 0.1465, 0], ["Ta", "4a", 0, 0.3999, 0.4429], ["N", "4a", 0, 0.1096, 0.3423], ["N", "8b", 0.1422, 0.4676, 0.725]], "relaxed_in": "r²SCAN", "starting_structure": "a calculated one from the Open Quantum Materials Database"}, "ground_state": {"method": "r²SCAN", "program": "dft", "energy_above_hull_meV_per_atom": 49, "magnetic_order": "none"}, "notes_on_the_results": {"notes": ["The remaining notes are on the crystal's structure and ground state.", "The crystal lies 49 meV per atom above another structure of this formula, one built by analogy with a form of Mg₂TaN₃, in space group Cmc2_1 too but with its atoms arranged differently."]}, "run_times": {"this_property": ["r²SCAN relaxation in a fixed cell for the elastic constants, 7 runs (12 atoms, 5×5×5 k-mesh): from 13 s (3 steps) to 28 s (5 steps) on 16 vCPUs (Intel Xeon), summing to 2.2 min."]}}